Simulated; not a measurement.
{"formula": "KHgI", "space_group": "P4/nmm", "property": "effective masses", "method": {"name": "r²SCAN+rVV10 without spin–orbit coupling or phonons, as the bare bands' conductivity masses, averaged over each edge's carriers at 300 K", "program": "The DFT code and BoltzTraP2 26.3.1", "known_error": "In our tests against HSE06 with spin–orbit coupling, r²SCAN's mean masses were 8% off for the electrons of 12 semiconductors and 13% off for the holes of nine, which were mostly too light."}, "notes": ["A carrier's mass is the harmonic mean over directions.", "The distance to the next band is the least at one k-point, among the states within 0.1 eV of the edge.", "Spin–orbit coupling on its heavy atoms can change the masses markedly.", "Values are capped at 50 mₑ. A heavier mass is only rough, and the interpolation's noise can make it far too light.", "The remaining notes are on the crystal's structure and ground state.", "With spin–orbit coupling a gap in r²SCAN+rVV10 is usually too narrow, so it needn't be nearer the real one than the gap without."], "caution": "The crystal's structure or ground state is in some doubt; see the notes after the results.", "structure": {"origin_choice": 2, "cell": {"a": 4.843, "c": 9.531}, "sites": [["K", "2c", 0.25, 0.25, 0.3087], ["Hg", "2a", 0.75, 0.25, 0], ["I", "2c", 0.25, 0.25, 0.676]], "relaxed_in": "r²SCAN+rVV10", "starting_structure": "a calculated one from the Alexandria database"}, "values": {"electron_mass_mₑ": 0.37, "electron_masses_by_direction_mₑ": {"in the ab plane": 0.28, "along c": 1.0}, "electron_density_of_states_mass_mₑ": 0.8, "effective_density_of_conduction_states_at_300_K_per_cm3": 1.8e+19, "conduction_bottom_at": "M", "distance_to_the_next_conduction_band_eV": 0.0, "hole_mass_mₑ": 0.38, "hole_masses_by_direction_mₑ": {"in the ab plane": 0.25, "along c": "over 50"}, "hole_density_of_states_mass_mₑ": 1.0, "effective_density_of_valence_states_at_300_K_per_cm3": 2.5e+19, "valence_top_at": "Z", "distance_to_the_next_valence_band_eV": 1.09}, "ground_state": {"method": "r²SCAN+rVV10", "program": "dft", "energy_above_hull_meV_per_atom": 103, "magnetic_order": "none"}, "notes_on_the_results": {"notes": ["Two bands meet at the conduction bottom, to within 5 meV.", "Holes, whose edge lies at Z: 0.25 mₑ in the ab plane and 250 along c, with a harmonic mean of 0.38. Their density-of-states mass, with all bands and valleys, is 1.00 mₑ. At the edge's own wavevector, the next band lies 1.19 eV lower. Among the states within 0.1 eV of the edge, that vertical distance falls to about 1.09 eV.", "The remaining notes are on the crystal's structure and ground state.", "The crystal's relaxation began in space group P2_1/m with 6 atoms in the primitive cell, and ended within 0.03 Å of the higher symmetry of space group P4/nmm.", "The crystal's strongest bonds, judged by their lengths, formed layers before its relaxation, and now form a three-dimensional network.", "At its size, the gap in r²SCAN+rVV10 is typically 20 to 40% too narrow, by our tests, and can be under half the real one."]}, "run_times": {"this_property": ["r²SCAN+rVV10 single point with band energies (6 atoms, 48 k-points, bands at 67 k-points): 11 s on 4 vCPUs (Intel Xeon).", "r²SCAN+rVV10 single point with band energies, 5 runs (6 atoms, 48 k-points): from 6 s (bands at 218 k-points) to 16 s (bands at 259 k-points) on 16 vCPUs (Intel Xeon), summing to 58 s.", "BoltzTraP2, band interpolation and Boltzmann transport (6 atoms, 3 bands, 682 irreducible k-points): 37 s on 4 vCPUs (AMD EPYC).", "Together these used 19 vCPU-minutes."]}}